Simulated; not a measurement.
{"formula": "LaIrPdSn2", "space_group": "P2_1/m", "property": "orbital make-up of the electronic states", "method": {"name": "r²SCAN, with Löwdin's projections of the states", "program": "our DFT code", "known_error": "In our tests on 61 crystals, our DFT code and VASP agreed within 0.05 eV on a centre and 1 point on a share nine times in ten, but another choice of orbitals often changes a share by 10 to 60% of itself, and typically moves a centre by 0.1 eV, or by 0.3 for an early metal's d and 0.7 for a metal's p."}, "notes": ["Our DFT code projects the states on free atoms' orbitals, made orthogonal by Löwdin's method, and our own script averages over energy, so counts and shares are approximate.", "A shell's centre is the mean energy of the middle 80% of its filled states, over all its element's atoms, and its marks are the means around their 10% and 90% points. Its count includes its share of the bonds, so a formally empty shell has one too.", "Energies are from the Fermi level, and states are counted down to −12 eV, or −17 for La 5d, Sn 5s and Sn 5p. A shell may have gaps between its marks, so its centre is a mean and needn't be a level. Weight in a distant band can pull a mark far out, and the centre too.", "Densities of states are of both spins, and are converged to about 5%, except beside narrow peaks and in dips. Those at the Fermi level are averaged over about 0.1 eV, so beside a steep edge they take in its tail.", "The rest of the states lies in shells that aren't named, such as most elements' outer s, or in no orbital, as between the atoms. Most metals' empty p shells aren't projected on, so their neighbours' counts and shares take in part of that weight.", "The d shell of La is wide enough to take in part of the neighbours' states, so its weight in the filled states and at the Fermi level can be too high.", "The f shell of La is empty in the free atom, so its count is mixed in from other states, and its weight in the filled states and at the Fermi level depends much on the projection.", "These states are calculated without spin–orbit coupling, which would split Ir 5d and Sn 5p."], "values": {"filled_shells": {"La 5d": {"electrons_per_atom": 2.0, "centre_eV": -2.33, "lower_mark_eV": -6.9, "upper_mark_eV": -0.3}, "La 4f": {"electrons_per_atom": 0.2, "centre_eV": -1.7, "lower_mark_eV": -4.5, "upper_mark_eV": -0.2}, "Ir 5d": {"electrons_per_atom": 8.2, "centre_eV": -2.48, "lower_mark_eV": -4.3, "upper_mark_eV": -1.0}, "Pd 4d": {"electrons_per_atom": 9.3, "centre_eV": -3.23, "lower_mark_eV": -4.4, "upper_mark_eV": -1.9}, "Sn 5s": {"electrons_per_atom": 1.3, "centre_eV": -7.8, "lower_mark_eV": -9.4, "upper_mark_eV": -3.0}, "Sn 5p": {"electrons_per_atom": 2.7, "centre_eV": -3.06, "lower_mark_eV": -5.6, "upper_mark_eV": -0.5}}, "states_at_the_fermi_level_per_eV_per_atom": 0.55, "mean_states_per_eV_per_atom_in_ranges_from_the_fermi_level": {"−1.5 to 0 eV": 0.62, "−0.3 to 0 eV": 0.63, "0 to 0.3 eV": 0.46, "0 to 1.5 eV": 0.43}, "shares_at_the_fermi_level_percent": {"Sn 5p": 32, "La 5d": 27, "Ir 5d": 18, "Pd 4d": 9, "Sn 5s": 3, "La 4f": 3, "the rest": 8}, "states_at_the_fermi_level_per_eV_per_atom_of_its_element": {"La 5d": 0.74, "La 4f": 0.087, "Ir 5d": 0.49, "Pd 4d": 0.24, "Sn 5s": 0.045, "Sn 5p": 0.44}}, "structure": {"cell": {"a": 4.671, "b": 4.641, "c": 10.362, "beta": 92.09}, "sites": [["La", "2e", 0.2386, 0.25, 0.2525], ["Ir", "2e", 0.2645, 0.25, 0.6277], ["Pd", "2e", 0.7957, 0.25, 0.0017], ["Sn", "2e", 0.2832, 0.25, 0.8767], ["Sn", "2e", 0.7539, 0.25, 0.5007]], "relaxed_in": "r²SCAN", "starting_structure": "a calculated one from the Open Quantum Materials Database"}, "ground_state": {"method": "r²SCAN", "program": "our DFT code", "energy_above_hull_meV_per_atom": 0, "magnetic_order": "none"}, "notes_on_the_results": {"notes": ["Within 1.5 eV of the Fermi level the density of states, per eV and atom and averaged over about 0.1 eV, is highest (0.75) at −0.80 eV. It stays above half of that from −1.38 to +1.33 eV. Within 1.5 eV of the Fermi level it is lowest (0.33) at +1.45 eV."]}, "run_times": {"this_property": ["Our DFT code, r²SCAN single point with density of states (10 atoms, 256 k-points, 1,372-point k-mesh for the density of states): 48 s on 16 vCPUs (AMD EPYC)."]}}